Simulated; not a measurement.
{"property": "hyperfine couplings of a paramagnetic defect, as ESR and ENDOR would see them", "host": "β-Si₃N₄", "formula": "Si3N4", "defect": "Ge on a site of Si", "symbol": "Ge_Si", "charge": -1, "spin_S": "1/2", "method": "Every coupling is calculated by DFT, and not measured, in the plane-wave PAW program VASP 6.6.1 (a patched build), with the tensors as in Szász, Hornos, Marsman and Gali (Phys. Rev. B 88, 075202). Each is under its method's name: the screened hybrid HSE06; DD-PBE0, an unscreened hybrid with a share of 1/ε∞ = 0.248 of exact exchange (with ε∞ from r²SCAN in our DFT code); the meta-GGA r²SCAN; or the GGA PBEsol. With less exact exchange a trapped carrier tends to spread further. The cell has 168 sites, on r²SCAN's lattice from our DFT code, with the Γ point alone, a cutoff of 400 eV and the PAW files Ge_d_GW, N and Si_GW. The starting structure and the spin came from an earlier search over sites, shapes and spins, in r²SCAN and HSE06 in our DFT code. HSE06 relaxed it at that spin, aiming at forces under 0.05 eV/Å. Each method was then made self-consistent at that one structure and spin, from HSE06's orbitals. The contact term includes VASP's perturbative term for the core's polarisation at N, which VASP finds with a GGA's potential in every method. It leaves out the frozen core's polarisation at Ge and Si. The calculation is scalar-relativistic, with no spin–orbit coupling, and so has no g shift and no orbital term. It has no vibrations either. Nuclear spins, moments and abundances are from EasySpin's table, after Stone (IAEA INDC(NDS)-0658 and 0650).", "lab_check": "For nuclei other than transition-metal guests' own, the method passed its check against 73 measured couplings of 45 centres: HSE06's median error in a coupling's size was 7%, with 65 within 30%. DD-PBE0's was 7%, r²SCAN's 10% and PBEsol's 19%. HSE06's median error in 16 measured quadrupole couplings' sizes was 8%, and 58 of 71 centres had the point group of their source's model. Signs weren't checked, and many of the measured values were read from abstracts or from others' tables. Another 8 measured centres have no finished calculation.", "known_error": "In tests in HSE06 on a few centres, the largest coupling of the atom with the most spin changed by up to 7% in a cell twice as large (5 centres, in SiC, AlN, Si₃N₄ and HfO₂), by up to 3% with a higher cutoff and finer grids (9 centres), and by under 1% when relaxed further (10). In the first two of those tests, weaker couplings changed by up to 11% and 6%. All of those were at the Γ point. For five more centres in smaller cells of InGaZnO₄, In₂O₃ and ZnO, three of them at a mean-value point, the higher cutoff and finer grids changed none by over 4%. In narrower gaps the spin reaches further, and the errors are larger: for Se⁺ in Si, in PBEsol, 512 sites on a mesh changed the nearest Si's coupling by about 20%, and a weaker one by over a factor of two. Each PAW file was tested on a few small radicals or free ions, against all-electron X2C in PySCF in the same functional, with the coupling's operator by our own code. Each isotope below has VASP's error in a for the worst test with s-like spin, and for the worst with pure p or d spin, whose a comes from polarisation alone, where there was such a test. Those errors are percentages of the all-electron HSE06 value, and a positive one lies on the side away from zero. With p or d spin, much of r²SCAN's and PBEsol's difference from HSE06 in a is this error in the core's treatment, so b and the atoms' spins compare the functionals more fairly. The field gradients weren't tested in that way. Quadrupole couplings of B, Zn, Ga, Ge and In may be somewhat off. Searching 61 defects again, with three times the random moves, found a lower state at 7 of their 183 stable charges (4%).", "definitions": "Couplings are for H = S·A·I, with the state's whole spin S, and include the sign of the isotope's magnetic moment. The isotropic part a is the contact term. The axial part b is half of the dipolar principal value of largest size, so an axial tensor has a + 2b along its axis and a − b across it. At g = 2, 28.0 MHz splits a line by 1 mT. Vzz is the electric field gradient's principal value of largest size, and η is |Vxx − Vyy|/|Vzz|. In the methods other than HSE06, b and Vzz are from the principal values whose axes lie nearest to HSE06's. An atom's spin is the net spin, in electrons, of all the space that is nearer to it than to any other atom, so a vacancy's is shared among its neighbours. The parts by angular momentum are those within its PAW sphere, which misses much of a diffuse orbital and can take in some of a neighbour's. Places are in Å from the defect's middle. They and the axes are in the Cartesian frame of the primitive cell below. A small v is a vacancy.", "notes": ["In the search this charge was never the lowest, at any Fermi level in the gap, so it would be seen only out of equilibrium, as after light or irradiation."], "structure_in_HSE06": {"in_words": "One Ge lies on a 4-fold site of Si, with 4 N at 1.88 to 1.92 Å.", "atoms_as_element_x_y_z_spin": ["Ge 0.00 0.00 0.00 0.34", "N 1.79 0.56 0.00 0.03", "N 0.32 -1.89 0.00 0.00", "N -0.81 0.20 1.73 0.17", "N -0.81 0.20 -1.73 0.17"]}, "spin_on_all_atoms_by_element": {"HSE06": {"Ge": 0.34, "N": 0.49, "Si": 0.16}, "DD-PBE0": {"Ge": 0.34, "N": 0.49, "Si": 0.16}, "r²SCAN": {"Ge": 0.34, "N": 0.5, "Si": 0.16}, "PBEsol": {"Ge": 0.3, "N": 0.49, "Si": 0.2}}, "isotopes": {"⁷³Ge": {"I": "9/2", "γ/2π_MHz/T": -1.49, "Q_barn": -0.19, "natural_abundance_percent": 7.73, "tests_on_radicals": {"with s-like spin": {"all_electron_a_in_HSE06_MHz": -209, "VASP's_error_percent": {"HSE06": -3, "r²SCAN": -4, "PBEsol": 0}}, "with pure p spin": {"all_electron_a_in_HSE06_MHz": -60.2, "VASP's_error_percent": {"HSE06": -12, "r²SCAN": -18, "PBEsol": 1}}, "VASP's_error_in_b_in_HSE06_percent": -1}}, "¹⁴N": {"I": "1", "γ/2π_MHz/T": 3.078, "Q_barn": 0.02044, "natural_abundance_percent": 99.632, "tests_on_radicals": {"with s-like spin": {"all_electron_a_in_HSE06_MHz": 127, "VASP's_error_percent": {"HSE06": 2, "r²SCAN": 13, "PBEsol": 5}}, "with pure p spin": {"all_electron_a_in_HSE06_MHz": 26.2, "VASP's_error_percent": {"HSE06": 6, "r²SCAN": 67, "PBEsol": 22}}, "VASP's_error_in_b_in_HSE06_percent": 3}}, "²⁹Si": {"I": "1/2", "γ/2π_MHz/T": -8.465, "natural_abundance_percent": 4.6832, "tests_on_radicals": {"with s-like spin": {"all_electron_a_in_HSE06_MHz": -416, "VASP's_error_percent": {"HSE06": 1, "r²SCAN": -5, "PBEsol": 2}}, "with pure p spin": {"all_electron_a_in_HSE06_MHz": -145, "VASP's_error_percent": {"HSE06": 3, "r²SCAN": -15, "PBEsol": 8}}, "VASP's_error_in_b_in_HSE06_percent": -1}}}, "about_the_shells": "No symmetry was imposed on the runs. The approximate point group has those of the crystal's operations that keep the nearby atoms within 0.07 Å (0.2 Å in a flexible network, if its bonds match), and the main spins and their couplings within 15%, in HSE06 or on a mesh if one was run. Spins and tensors are averaged over it, since the supercell and its k-point often have less symmetry than the defect. Where they split like nuclei by more than that, the group found is too low. A shell is the nuclei of one element that lie about as far from the defect's middle and whose principal values match within about 5% of the largest, by symmetry or by chance. Its values are their mean, and its place, neighbours and axis are those of one of them. Only the defect's own atoms, those with the most spin and the most strongly coupled are given, and none that lies nearly as close to the defect's image in the next cell. The values are for one frozen structure, whose spin can be gathered on fewer atoms than ESR finds. A real centre that hops or tunnels between like distortions shows their average, and one on another of the host's sites may differ.", "approximate_point_group": "Cs", "shells": [{"nucleus": "⁷³Ge", "count": 1, "role": "the defect's own and the one with the most spin in HSE06", "place_Å": "0.00 0.00 0.00", "neighbours": "4 N at 1.88 to 1.92 Å", "spin_on_each_atom": {"HSE06": 0.344, "DD-PBE0": 0.343, "r²SCAN": 0.342, "PBEsol": 0.302}, "spin_in_its_sphere_in_HSE06": {"s": 0.165, "p": 0.071, "d": 0.019}, "isotropic_a_MHz": {"HSE06": -627, "DD-PBE0": -628, "r²SCAN": -642, "PBEsol": -605}, "axial_b_MHz": {"HSE06": -9.98, "DD-PBE0": -10.0, "r²SCAN": -9.81, "PBEsol": -7.12}, "principal_values_in_HSE06_MHz": [-647, -619, -615], "axis_of_b_in_HSE06": "-0.60 0.80 0.00", "quadrupole_coupling_eQVzz/h_MHz": {"HSE06": -24.3, "DD-PBE0": -24.4, "r²SCAN": -23.2, "PBEsol": -19.9}, "η_in_HSE06": 0.84}, {"nucleus": "¹⁴N", "count": 2, "place_Å": "-0.81 0.20 1.73", "from_the_nearest_atom_with_the_most_spin_Å": 1.92, "neighbours": "2 Si at 1.65 to 1.69 Å and 1 Ge at 1.92 Å", "spin_on_each_atom": {"HSE06": 0.166, "DD-PBE0": 0.167, "r²SCAN": 0.168, "PBEsol": 0.154}, "spin_in_its_sphere_in_HSE06": {"s": 0.03, "p": 0.092}, "isotropic_a_MHz": {"HSE06": 93.2, "DD-PBE0": 93.5, "r²SCAN": 96.4, "PBEsol": 82.6}, "core's_part_of_a_in_HSE06_MHz": -5.54, "axial_b_MHz": {"HSE06": 7.1, "DD-PBE0": 7.15, "r²SCAN": 7.3, "PBEsol": 6.45}, "principal_values_in_HSE06_MHz": [107, 86.2, 85.9], "axis_of_b_in_HSE06": "-0.36 -0.21 0.91", "quadrupole_coupling_eQVzz/h_MHz": {"HSE06": -1.89, "DD-PBE0": -1.89, "r²SCAN": -1.81, "PBEsol": -1.82}, "η_in_HSE06": 0.25}, {"nucleus": "²⁹Si", "count": 2, "place_Å": "0.14 -0.20 3.02", "from_the_nearest_atom_with_the_most_spin_Å": 3.03, "neighbours": "4 N at 1.65 to 1.74 Å", "spin_on_each_atom": {"HSE06": 0.031, "DD-PBE0": 0.031, "r²SCAN": 0.031, "PBEsol": 0.032}, "spin_in_its_sphere_in_HSE06": {"s": 0.004, "p": 0.01, "d": 0.008}, "isotropic_a_MHz": {"HSE06": -40.2, "DD-PBE0": -40.2, "r²SCAN": -41.0, "PBEsol": -41.3}, "axial_b_MHz": {"HSE06": -4.42, "DD-PBE0": -4.43, "r²SCAN": -4.54, "PBEsol": -4.28}, "principal_values_in_HSE06_MHz": [-49.1, -35.8, -35.7], "axis_of_b_in_HSE06": "0.96 -0.16 0.22"}, {"nucleus": "¹⁴N", "count": 1, "place_Å": "1.79 0.56 0.00", "from_the_nearest_atom_with_the_most_spin_Å": 1.88, "neighbours": "2 Si at 1.70 Å and 1 Ge at 1.88 Å", "spin_on_each_atom": {"HSE06": 0.033, "DD-PBE0": 0.033, "r²SCAN": 0.035, "PBEsol": 0.034}, "spin_in_its_sphere_in_HSE06": {"s": 0.006, "p": 0.014}, "isotropic_a_MHz": {"HSE06": 20.3, "DD-PBE0": 20.4, "r²SCAN": 22.8, "PBEsol": 19.8}, "core's_part_of_a_in_HSE06_MHz": -0.73, "axial_b_MHz": {"HSE06": 1.35, "DD-PBE0": 1.37, "r²SCAN": 1.43, "PBEsol": 1.3}, "principal_values_in_HSE06_MHz": [23.0, 19.1, 18.8], "axis_of_b_in_HSE06": "0.98 0.19 0.00", "quadrupole_coupling_eQVzz/h_MHz": {"HSE06": -2.51, "DD-PBE0": -2.51, "r²SCAN": -2.47, "PBEsol": -2.37}, "η_in_HSE06": 0.38}, {"nucleus": "²⁹Si", "count": 1, "place_Å": "3.11 -0.52 0.00", "from_the_nearest_atom_with_the_most_spin_Å": 3.15, "neighbours": "4 N at 1.70 to 1.75 Å", "spin_on_each_atom": {"HSE06": 0.008, "DD-PBE0": 0.008, "r²SCAN": 0.009, "PBEsol": 0.009}, "spin_in_its_sphere_in_HSE06": {"s": 0.002, "p": 0.003, "d": 0.001}, "isotropic_a_MHz": {"HSE06": -20.7, "DD-PBE0": -20.5, "r²SCAN": -23.2, "PBEsol": -24.8}, "axial_b_MHz": {"HSE06": -1.12, "DD-PBE0": -1.12, "r²SCAN": -1.18, "PBEsol": -0.93}, "principal_values_in_HSE06_MHz": [-22.9, -19.6, -19.5], "axis_of_b_in_HSE06": "-0.28 0.96 0.00"}, {"nucleus": "²⁹Si", "count": 1, "place_Å": "-4.48 -0.53 0.00", "from_the_nearest_atom_with_the_most_spin_Å": 4.51, "neighbours": "4 N at 1.73 to 1.74 Å", "spin_on_each_atom": {"HSE06": 0.005, "DD-PBE0": 0.005, "r²SCAN": 0.005, "PBEsol": 0.005}, "spin_in_its_sphere_in_HSE06": {"s": 0.002, "p": 0.002}, "isotropic_a_MHz": {"HSE06": -19.1, "DD-PBE0": -18.9, "r²SCAN": -18.9, "PBEsol": -23.4}, "axial_b_MHz": {"HSE06": -0.91, "DD-PBE0": -0.91, "r²SCAN": -0.82, "PBEsol": -0.75}, "principal_values_in_HSE06_MHz": [-20.9, -18.2, -18.2], "axis_of_b_in_HSE06": "0.68 0.74 0.00"}, {"nucleus": "²⁹Si", "count": 2, "place_Å": "0.15 -0.19 5.87", "from_the_nearest_atom_with_the_most_spin_Å": 5.88, "neighbours": "4 N at 1.71 to 1.74 Å", "spin_on_each_atom": {"HSE06": 0.005, "DD-PBE0": 0.005, "r²SCAN": 0.006, "PBEsol": 0.008}, "spin_in_its_sphere_in_HSE06": {"s": 0.002, "p": 0.002, "d": 0.001}, "isotropic_a_MHz": {"HSE06": -14.1, "DD-PBE0": -13.9, "r²SCAN": -16.5, "PBEsol": -20.7}, "axial_b_MHz": {"HSE06": -0.73, "DD-PBE0": -0.72, "r²SCAN": -0.82, "PBEsol": -0.89}, "principal_values_in_HSE06_MHz": [-15.6, -13.4, -13.4], "axis_of_b_in_HSE06": "0.74 -0.47 0.49"}, {"nucleus": "¹⁴N", "count": 1, "place_Å": "0.39 2.97 0.00", "from_the_nearest_atom_with_the_most_spin_Å": 3.0, "neighbours": "3 Si at 1.74 Å", "spin_on_each_atom": {"HSE06": 0.036, "DD-PBE0": 0.036, "r²SCAN": 0.034, "PBEsol": 0.029}, "spin_in_its_sphere_in_HSE06": {"s": 0.001, "p": 0.008}, "isotropic_a_MHz": {"HSE06": 4.25, "DD-PBE0": 4.28, "r²SCAN": 5.05, "PBEsol": 2.58}, "core's_part_of_a_in_HSE06_MHz": -0.64, "axial_b_MHz": {"HSE06": 0.88, "DD-PBE0": 0.89, "r²SCAN": 0.92, "PBEsol": 0.66}, "principal_values_in_HSE06_MHz": [6.0, 3.39, 3.36], "axis_of_b_in_HSE06": "0.39 0.92 0.00", "quadrupole_coupling_eQVzz/h_MHz": {"HSE06": -2.32, "DD-PBE0": -2.32, "r²SCAN": -2.24, "PBEsol": -2.1}, "η_in_HSE06": 0.1}], "agreement_between_methods": {"about": "Each is against HSE06. The overlap is 1 − Σ|s − s′|/Σ(|s| + |s′|) over all atoms, and is 1 where their spins are the same. The counts and the mean are over the shells above that have a principal value of 5 MHz or more in HSE06, and the mean is of the changes' sizes, in the principal value whose axis lies nearest to that of HSE06's largest. DD-PBE0 has nearly HSE06's share of exact exchange in this host, so their agreement is little test.", "DD-PBE0": {"overlap_of_the_atoms'_spins": 1.0, "shells_with_the_same_sign_of_a": "8 of 8", "same_strongest_shell": true, "mean_change_in_the_largest_principal_value_percent": 1}, "r²SCAN": {"overlap_of_the_atoms'_spins": 0.98, "shells_with_the_same_sign_of_a": "8 of 8", "same_strongest_shell": true, "mean_change_in_the_largest_principal_value_percent": 8}, "PBEsol": {"overlap_of_the_atoms'_spins": 0.93, "shells_with_the_same_sign_of_a": "8 of 8", "same_strongest_shell": true, "mean_change_in_the_largest_principal_value_percent": 17}}, "host_crystal": {"space_group": "P6_3/m", "primitive_cell_Å": ["0.0000 0.0000 -2.9061", "3.8027 -6.5865 0.0000", "-7.6055 0.0000 0.0000"], "supercell_matrix": [[0, 2, 1], [0, 1, -1], [-4, -1, 0]], "nearest_image_Å": 13.2}, "run_times": ["a rough start in PBEsol or PBEsol+U, an HSE06 relaxation, and the couplings in HSE06 and then in the three other methods, in VASP (168 atoms): 4,632 s on 16 vCPUs (AMD EPYC)."]}